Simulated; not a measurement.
{"formula": "InSbSe", "space_group": "Cm", "property": "second-order optical susceptibility", "method": {"name": "r²SCAN perturbation theory to third order, for the electrons at low frequency with the ions held, on the structure from r²SCAN+rVV10", "program": "The DFT code, with our own scripts for the figures over directions", "known_error": "In our tests on CdTe, ZnGeP₂, GaAs and ZnO, whose gaps in r²SCAN are under 1.5 eV, the largest entries were 1.2, 1.2, 1.35 and 3.2 times those measured with infrared light (ZnO's by Zu et al., arXiv:2304.14532), and a smaller entry was far rougher."}, "notes": ["The response has local fields but no excitons, and keeps r²SCAN's own gap, which is about 0.9 eV on its k-mesh, though a mesh can miss the band edges.", "d is half of χ⁽²⁾, in Voigt's notation with x along a, y along b and z normal to both. Symmetry, and Kleinman's at low frequency, gives the entries that aren't listed, and all change sign in the inverted crystal.", "A powder's d is Kurtz and Perry's root mean square over orientations, which ignores phase matching. The largest d is a size, without its sign.", "The values leave out spin–orbit coupling.", "The remaining notes are on the crystal's structure and ground state.", "Without spin–orbit coupling, a narrow gap in r²SCAN+rVV10 of a compound of Sb, Te, Hg or Tl can be too wide as well as too narrow."], "values": {"powder_d_pm_per_V": 72.5, "largest_d_with_pump_and_harmonic_polarised_alike_pm_per_V": 132, "light_polarised_for_that_d": "at θ = 22° from z and φ = 180° from x", "d_pm_per_V": {"d33": 115, "d31": 54.6, "d11": 50.3, "d13": -22.0, "d32": 11.9, "d12": -0.47}, "refractive_indices_for_light_polarised": {"at θ = 14° from z and φ = 180° from x": 3.183, "along b": 3.511, "at θ = 76° from z and φ = 0° from x": 3.692}, "miller_ratio_pm_per_V": 0.054}, "structure": {"cell": {"a": 12.872, "b": 4.129, "c": 7.381, "beta": 115.65}, "sites": [["In", "2a", 0, 0, 0], ["In", "2a", 0.2273, 0, 0.6477], ["Sb", "2a", 0.2315, 0, 0.0343], ["Sb", "2a", 0.8854, 0, 0.2563], ["Se", "2a", 0.4497, 0, 0.7414], ["Se", "2a", 0.6363, 0, 0.4209]], "relaxed_in": "r²SCAN+rVV10", "starting_structure": "a calculated one from the Alexandria database"}, "ground_state": {"method": "r²SCAN+rVV10", "program": "dft", "energy_above_hull_meV_per_atom": 31, "magnetic_order": "none"}, "notes_on_the_results": {"notes": ["Miller's ratio is the powder's d over the cube of the mean linear susceptibility. The run bounds its own numerical error at 0.33 pm/V in an entry of d."]}, "run_times": {"this_property": ["r²SCAN DFPT Raman tensors and χ⁽²⁾ with their ground state (6 atoms, 108 k-points, 847-point k-mesh for the density and further k-points of its own for the field's response): 11 min on 16 vCPUs (Intel Xeon)."]}}